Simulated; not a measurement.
{"formula": "SrPdSi", "space_group": "P2_13", "property": "Seebeck coefficient against doping and temperature", "of": {"carriers": "electrons"}, "method": {"name": "Boltzmann equation at a constant relaxation time, on HSE06's bands with spin–orbit coupling, as our own script fitted them to its levels and r²SCAN's", "program": "The DFT code and BoltzTraP2 26.3.1", "known_error": "In our tests on five undoped semimetals at 300 K, it had the wrong sign in two, and missed the measured coefficients by 8 to 79 μV/K, while it gave another, Fe₂VAl, a false gap of about 1 eV. In later tests with the DFT code on ScAs and WSi₂, whose bands overlap by over 1 eV, it had the right signs, and missed their small coefficients by up to 7 μV/K. Our only test on a doped crystal whose bands overlap by over 0.1 eV in r²SCAN was Cu₃SbSe₄, which is really a semiconductor, and there it missed measured coefficients by up to 370 μV/K."}, "notes": ["Each mass is that of one parabolic band with as many electrons and the same conductivity or Seebeck coefficient. Those are of the electrons alone, and count the undoped crystal's own among them.", "While one sign of carrier conducts, the coefficient depends on how the relaxation time changes with energy, and not on its length. The second set of values has scattering in proportion to the density of states, which in doped crystals missed measurements by more, nearly always falling short, and sometimes had the wrong sign. Among undoped semimetals it had the measured sign in CoSi, NbP, NbAs, TaAs and ScAs, but on r²SCAN's bands not in Fe₂VAl.", "Doping only moves the Fermi level in the static crystal's bands, which is crude at 10²¹ per cm³. Phonon drag and polarons are left out, and whether the crystal can be so doped or so heated isn't calculated."], "caution": "Some of these results are doubtful; see the notes after them.", "structure": {"cell": {"a": 6.527}, "sites": [["Sr", "4a", 0.1196, 0.1196, 0.1196], ["Pd", "4a", 0.8404, 0.8404, 0.8404], ["Si", "4a", 0.4117, 0.4117, 0.4117]], "relaxed_in": "r²SCAN", "starting_structure": "a calculated one from the Materials Project"}, "values": {"net_doping_per_cm3": [1e+18, 1e+19, 1e+20, 1e+21], "seebeck_coefficient_microvolt_per_K": {"300 K": [8, 8, 8, 8], "600 K": [17, 17, 17, 16], "900 K": [25, 25, 25, 23]}, "seebeck_coefficient_with_scattering_by_density_of_states_microvolt_per_K": {"300 K": [3, 3, 3, 7], "600 K": [6, 6, 7, 15], "900 K": [11, 11, 12, 23]}, "conductivity_over_relaxation_time_1e18_per_ohm_m_s": {"300 K": [150, 150, 150, 130], "600 K": [150, 150, 150, 130], "900 K": [150, 150, 150, 130]}, "undoped_seebeck_coefficient_microvolt_per_K": {"300 K": 8, "600 K": 17, "900 K": 25}, "undoped_seebeck_coefficient_with_scattering_by_density_of_states_microvolt_per_K": {"300 K": 3, "600 K": 6, "900 K": 11}, "undoped_conductivity_over_relaxation_time_1e18_per_ohm_m_s": {"300 K": 150, "600 K": 150, "900 K": 150}, "undoped_carriers_of_each_sign_per_cm3": {"300 K": 1.2e+21, "600 K": 1.2e+21, "900 K": 1.2e+21}, "fermi_level_above_the_conduction_band_bottom_eV": {"300 K": [0.57, 0.57, 0.58, 0.71], "600 K": [0.57, 0.57, 0.59, 0.71], "900 K": [0.58, 0.58, 0.59, 0.71]}, "conductivity_mass_in_electron_masses": {"300 K": [0.62, 0.63, 0.63, 0.74], "600 K": [0.64, 0.64, 0.65, 0.75], "900 K": [0.66, 0.67, 0.67, 0.78]}, "seebeck_mass_in_electron_masses": {"300 K": [0.43, 0.43, 0.43, 0.39], "600 K": [0.43, 0.43, 0.43, 0.4], "900 K": [0.44, 0.44, 0.44, 0.43]}, "overlap_of_these_bands_eV": 1.22}, "ground_state": {"method": "r²SCAN", "program": "dft", "energy_above_hull_meV_per_atom": 0, "magnetic_order": "none"}, "notes_on_the_results": {"notes": ["The bands are r²SCAN's, corrected by a fit to HSE06's own levels at 46 k-points. Near the edges the fit misses a point that is left out of it by about 10 meV, on average.", "The bands have an overlap of 1.22 eV, against an overlap of 1.06 eV in r²SCAN with spin–orbit coupling. A narrow gap or an overlap can change much with the method, and these results with it.", "Within 0.3 eV of their bottom, the conduction bands have minima at Γ (one valley).", "BoltzTraP2 interpolated the bands from 566 k-points that symmetry leaves distinct, and misses further points in and around the overlap by about 3 meV.", "If the real crystal has a gap, even HSE06 may leave it too narrow or closed, since the structure was relaxed without one, which can move the bonds that set it.", "The undoped crystal's own electrons and holes change the coefficient by 10 μV/K or more up to 10²¹ per cm³ at 300 K, up to 10²¹ at 600 K and up to 10²¹ at 900 K, and the second set's often at heavier doping and lower temperature too. Those values, of which some even have their sign reversed, hang on the overlap, and on giving electrons and holes the same relaxation time.", "The undoped values hang on the overlap, and the coefficient above all on the assumption that electrons and holes have the same relaxation time.", "No doping that was calculated gives the coefficient the carriers' own sign, so they have no power factor.", "The remaining notes are on the crystal's structure and ground state.", "Learned potentials relaxed some other structures of this formula and put them higher, and DFT didn't calculate them, so one may still be lower."]}, "run_times": {"this_property": ["r²SCAN+SOC single point with band energies, 11 runs (12 atoms, 250 k-points): from 21 s (bands at 4 k-points) to 94 s (bands at 85 k-points) on 16 vCPUs (AMD EPYC), summing to 10 min.", "Gaussian-process model of a hybrid's correction to the bands, 4 runs: 2 s each on 4 vCPUs (Intel Xeon), summing to 8 s.", "HSE06+SOC single point with band energies, 4 runs (12 atoms, 3×3×3 k-mesh, light settings): from 5.6 min (bands at 9 k-points) to 9.0 min (bands at 12 k-points) on 32 vCPUs (AMD EPYC), summing to 30 min.", "BoltzTraP2, band interpolation and Boltzmann transport (12 atoms, 24 bands, 566 irreducible k-points): 10 s on 4 vCPUs (Intel Xeon).", "BoltzTraP2, band interpolation and search for valleys (12 atoms, 24 bands, 566 irreducible k-points): 8 s on 4 vCPUs (Intel Xeon).", "Together these used 19 vCPU-hours."]}}